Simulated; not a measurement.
{"formula": "ZnGaON", "space_group": "P3m1", "property": "electric field gradients and quadrupole couplings", "method": {"name": "r²SCAN", "program": "dft", "known_error": "In our tests on 74 crystals, 83 quadrupole couplings of various elements lay typically 10% from the measured ones, and within 25% four times in five, though small ones can be far off."}, "notes": ["The gradients are for atoms at rest. Vzz is the tensor's principal value of largest size. A coupling is the size of eQVzz/h, for the isotope's tabulated quadrupole moment Q (Stone, IAEA, INDC(NDS)-0833, 2021). A site's number counts its element's sites in the structure's order.", "The remaining notes are on the crystal's structure and ground state.", "The gap of an oxide of Zn, Cd, In or tetravalent Sn in r²SCAN is often half the real one."], "structure": {"cell": {"a": 6.453, "c": 10.383}, "sites": [["Zn", "1a", 0, 0, 0], ["Zn", "1b", "1/3", "2/3", 0.2636], ["Zn", "3d", 0.495, 0.505, 0.5203], ["Zn", "3d", 0.8291, 0.1709, 0.7664], ["Ga", "1a", 0, 0, 0.5094], ["Ga", "1b", "1/3", "2/3", 0.7604], ["Ga", "3d", 0.5055, 0.4945, 0.0015], ["Ga", "3d", 0.8358, 0.1642, 0.2509], ["O", "1a", 0, 0, 0.8085], ["O", "1b", "1/3", "2/3", 0.0708], ["O", "3d", 0.5079, 0.4921, 0.3136], ["O", "3d", 0.8398, 0.1602, 0.5585], ["N", "1a", 0, 0, 0.3205], ["N", "1b", "1/3", "2/3", 0.5727], ["N", "3d", 0.4947, 0.5053, 0.8215], ["N", "3d", 0.83, 0.17, 0.0708]], "relaxed_in": "r²SCAN", "starting_structure": "a calculated one from the Open Quantum Materials Database"}, "values": {"sites": {"Zn1": {"Vzz_1e21_V_per_m2": 0.7, "asymmetry": 0.0, "isotope": "67Zn", "quadrupole_coupling_size_MHz": 2.06, "highest_NQR_line_MHz": 0.619}, "Zn2": {"Vzz_1e21_V_per_m2": -0.49, "asymmetry": 0.0, "isotope": "67Zn", "quadrupole_coupling_size_MHz": 1.46, "highest_NQR_line_MHz": 0.437}, "Zn3": {"Vzz_1e21_V_per_m2": 9.85, "asymmetry": 0.79, "isotope": "67Zn", "quadrupole_coupling_size_MHz": 29.0, "highest_NQR_line_MHz": 7.95}, "Zn4": {"Vzz_1e21_V_per_m2": 10.7, "asymmetry": 0.57, "isotope": "67Zn", "quadrupole_coupling_size_MHz": 31.7, "highest_NQR_line_MHz": 9.01}, "Ga1": {"Vzz_1e21_V_per_m2": 1.14, "asymmetry": 0.0, "Vzz_axis": "along c (towards a neighbouring N)", "isotope": "69Ga", "quadrupole_coupling_size_MHz": 4.71, "highest_NQR_line_MHz": 2.36}, "Ga2": {"Vzz_1e21_V_per_m2": 2.43, "asymmetry": 0.0, "Vzz_axis": "along c (towards a neighbouring N)", "isotope": "69Ga", "quadrupole_coupling_size_MHz": 10.0, "highest_NQR_line_MHz": 5.02}, "Ga3": {"Vzz_1e21_V_per_m2": 12.6, "asymmetry": 0.69, "Vzz_axis": "towards a neighbouring O", "isotope": "69Ga", "quadrupole_coupling_size_MHz": 52.2, "highest_NQR_line_MHz": 28.1}, "Ga4": {"Vzz_1e21_V_per_m2": -9.45, "asymmetry": 0.68, "Vzz_axis": "at 17° to its shortest bond (to N)", "isotope": "69Ga", "quadrupole_coupling_size_MHz": 39.1, "highest_NQR_line_MHz": 21.0}, "O1": {"Vzz_1e21_V_per_m2": 1.65, "asymmetry": 0.0, "isotope": "17O", "quadrupole_coupling_size_MHz": 1.02, "highest_NQR_line_MHz": 0.306}, "O2": {"Vzz_1e21_V_per_m2": -0.8, "asymmetry": 0.0, "isotope": "17O", "quadrupole_coupling_size_MHz": 0.493, "highest_NQR_line_MHz": 0.148}, "O3": {"Vzz_1e21_V_per_m2": -4.47, "asymmetry": 0.62, "isotope": "17O", "quadrupole_coupling_size_MHz": 2.77, "highest_NQR_line_MHz": 0.78}, "O4": {"Vzz_1e21_V_per_m2": 4.65, "asymmetry": 0.44, "isotope": "17O", "quadrupole_coupling_size_MHz": 2.88, "highest_NQR_line_MHz": 0.834}, "N1": {"Vzz_1e21_V_per_m2": -1.71, "asymmetry": 0.0, "isotope": "14N", "quadrupole_coupling_size_MHz": 0.843, "highest_NQR_line_MHz": 0.633}, "N2": {"Vzz_1e21_V_per_m2": 1.2, "asymmetry": 0.0, "isotope": "14N", "quadrupole_coupling_size_MHz": 0.595, "highest_NQR_line_MHz": 0.446}, "N3": {"Vzz_1e21_V_per_m2": 2.34, "asymmetry": 0.49, "isotope": "14N", "quadrupole_coupling_size_MHz": 1.16, "highest_NQR_line_MHz": 1.01}, "N4": {"Vzz_1e21_V_per_m2": -2.51, "asymmetry": 0.24, "isotope": "14N", "quadrupole_coupling_size_MHz": 1.24, "highest_NQR_line_MHz": 1.01}}}, "ground_state": {"method": "r²SCAN", "program": "dft", "energy_above_hull_meV_per_atom": 93, "magnetic_order": "none"}, "notes_on_the_results": {"notes": ["By Löwdin's projections, Ga2's p orbital along the axis of Vzz holds 0.50 electrons, and the two across it 0.54 each on average; Ga3's p orbital along the axis of Vzz holds 0.42 electrons, and the two across it 0.51 each on average; Ga4's p orbital along the axis of Vzz holds 0.50 electrons, and the two across it 0.43 each on average. These counts move charge from anions to cations, so they compare only between sites with like neighbours, and to about 0.03 electron. In our tests an imbalance of under 0.2 electron followed the gradient poorly.", "The remaining notes are on the crystal's structure and ground state.", "The crystal lies 93 meV per atom above another structure of this formula, one from our own calculations in space group P3m1 too but with its atoms arranged differently."]}, "run_times": {"this_property": ["r²SCAN single point with electric field gradients, 2 runs (32 atoms): 20 s (196 k-points) and 27 s (320 k-points) on 16 vCPUs (AMD EPYC).", "r²SCAN single point (32 atoms, 288 k-points): 41 s on 16 vCPUs (AMD EPYC).", "Together these used 23 vCPU-minutes."]}}